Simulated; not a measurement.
{"formula": "Y6Pd2Si", "space_group": "P-62m", "property": "a calculation that gave no result", "of": {"calculation": "the spins' linear response", "settings": {"transition": "Néel", "functional": "r2SCAN"}}, "method": {"name": "the spins' linear response, for the crystal as relaxed in r²SCAN", "program": "dft"}, "notes": ["The remaining notes are on the crystal's structure and ground state.", "r²SCAN can give a metal moments that are too large, or that the real one lacks, and can choose the wrong order."], "structure": {"cell": {"a": 7.776, "c": 4.393}, "sites": [["Y", "3f", 0.2626, 0, 0], ["Y", "3g", 0.6024, 0, 0.5], ["Pd", "2c", "1/3", "2/3", 0], ["Si", "1b", 0, 0, 0.5]], "relaxed_in": "r²SCAN", "starting_structure": "a calculated one from the Open Quantum Materials Database"}, "ground_state": {"method": "r²SCAN", "program": "dft", "energy_above_hull_meV_per_atom": 98, "magnetic_order": "antiferromagnetic"}, "notes_on_the_results": {"notes": ["The calculation in r²SCAN gave no ordering temperature. The response couldn't be completed, as happens where a moment dies on the finer mesh or the state is unstable, so there are no values."]}, "run_times": {"this_calculation": ["r²SCAN single point (18 atoms, 48 k-points, spin-polarised, light settings): 41 s on 4 vCPUs (Intel Xeon).", "r²SCAN single point with exchange couplings, stopped by an error (18 atoms, 294 k-points, spin-polarised): 7.5 min on 16 vCPUs (Intel Xeon).", "Together these used 2.0 vCPU-hours."]}}